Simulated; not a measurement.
{"formula": "Y2Ru3Ga", "space_group": "P6_3/mmc", "property": "magnetocrystalline anisotropy and orbital moments", "method": {"name": "r²SCAN with spin–orbit coupling, in the projected form, by second variation, summed by tetrahedra, without the spins' canting", "program": "dft", "known_error": "On 20 ferromagnetic metals in our tests, given their measured structures and orders, it had the measured easy direction for 16 and the anisotropy constant within a factor of two for 10, but another order can reverse its sign. r²SCAN has no unique form for spins that can tilt. On 60 random magnets with small cells, in the DFT code but with smearing, older PAW data and coarser k-meshes, the spin–orbit part in its multicollinear form, which we trust less, differed from the projected form's by a median of 21%, and had the other sign for 6."}, "notes": ["The anisotropy field is 2K/M, the magnetic hardness is √(K/μ₀M²), and the bound on the energy product is for a coercivity as large as that field.", "The anisotropy is for 0 K, and includes the dipolar energy. We haven't tested the orbital moments against measurements.", "The remaining notes are on the crystal's structure and ground state.", "r²SCAN can give a metal moments that are too large, or that the real one lacks, and can choose the wrong order."], "caution": "The crystal's structure or ground state is in some doubt; see the notes after the results.", "structure": {"cell": {"a": 5.398, "c": 8.558}, "sites": [["Y", "4f", "1/3", "2/3", 0.0672], ["Ru", "6h", 0.829, 0.658, 0.25], ["Ga", "2a", 0, 0, 0]], "relaxed_in": "r²SCAN", "starting_structure": "a calculated one from the Open Quantum Materials Database"}, "values": {"anisotropy_constant_MJ_per_m3": 1.17, "anisotropy_energy_meV_per_magnetic_atom": 0.26, "easy_axis": "c", "direction_is_clear_of_the_k_point_error": true, "anisotropy_field_T": 13, "magnetic_hardness_parameter": 5.25, "bound_on_the_energy_product_kJ_per_m3": 11, "spin_magnetisation_T": 0.23, "orbital_moments_μB": {"spins along c": {"Y": -0.002, "Ru": 0.052, "Ga": -0.002}, "spins along a": {"Y": -0.011, "Ru": 0.053, "Ga": -0.005}}}, "ground_state": {"method": "r²SCAN", "program": "dft", "energy_above_hull_meV_per_atom": 11, "magnetic_order": "ferromagnetic"}, "notes_on_the_results": {"notes": ["Spin–orbit coupling is added to the collinear state by second variation. In r²SCAN the spin moments within atomic spheres are Y −0.12, Ru 0.88, Ga −0.03 μB.", "The easy axis is c. Spins at right angles to it, along a, cost 0.263 meV per magnetic atom more, so K = 1.17 MJ/m³, to within about 0.06 from the k-points and how they are summed.", "In meV per magnetic atom, the energy along a less that along c is made of +0.251 from spin–orbit coupling in second variation with smearing, +0.017 from removing the smearing and −0.005 from the dipolar fields between the atoms (without a sample's shape). Half the change in each element's spin–orbit energy is Y +0.010, Ru +0.222, Ga −0.002. That splits what two elements cause together equally between them, and would add up to the first part if second order were exact.", "Orbital moments are means over a site's atoms, projected on orthogonalised (Löwdin) atomic orbitals, in second variation, and positive where parallel to the atom's spin.", "The dipolar part is summed over the spin density of the run without spin–orbit coupling. It leaves out each atom's field on itself, taking an atom to be all the points that lie nearest to it.", "In its projected form, r²SCAN sees the spin density only along the direction that is being tested, so a tilt of the spins away from that direction has no exchange field. Symmetry lets the spins cant when they lie along some of these directions. The projected form leaves out the energy of that canting, which can exceed the whole anisotropy, and reverse its sign.", "The finest k-mesh has 1,960 points. The directions' energies are summed on it by tetrahedra, which have no smearing but converge more slowly with the k-mesh. The density, the spin and orbital moments and the elements' shares have a Gaussian smearing of 0.1 eV. The PAW data and the cutoff, of 495 eV, are the defaults of the DFT code.", "The remaining notes are on the crystal's structure and ground state.", "The ground state leaves out spin–orbit coupling, which is strong on Ru, and can change or remove the moments, and with them the order and any gap."]}, "run_times": {"this_property": ["r²SCAN single point (12 atoms, 245 k-points, spin-polarised): 26 s on 4 vCPUs (Intel Xeon).", "NumPy and SciPy, dipolar sum over the spin density: 9 s on 4 vCPUs (Intel Xeon).", "r²SCAN single point with force-theorem magnetic anisotropy, continued from the converged state (12 atoms, 245 k-points, 1,960-point k-mesh for the non-self-consistent bands, spin-polarised): 3.1 min on 4 vCPUs (Intel Xeon).", "Together these used 15 vCPU-minutes."]}}